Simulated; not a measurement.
{"formula": "LuZn2", "space_group": "Imma", "property": "optical response and colour of a metal", "method": {"name": "r²SCAN", "program": "dft", "known_error": "In our tests on 21 metals, its reflectance near 633 nm missed the measured one by 4 percentage points in the median, but by 19 to 28 in copper, TiN and AuAl₂, and in an earlier test by 38 in VN."}, "notes": ["The spectrum is that of independent particles, without local fields or spin–orbit coupling. The free electrons' damping isn't calculated, but taken as 0.1 eV. The transitions between bands are smeared by 0.1 eV, and their lifetimes, which would smooth peaks and dips, are left out.", "A reflectance is a flat surface's at normal incidence, and the colour is that of its mirror reflection in daylight. They and ε are means over polarisations. The film is free-standing and has that mean ε, and the sunlight is AM1.5G. The sphere is far smaller than the wavelength, and a value for a range is a mean over photon energy.", "The lowest plasmon is taken as the first energy at which ε₁ rises through zero with an ε₂ under 2, or under 5 if that zero is sharp. The strongest peak of energy loss can lie far higher. Over 8 eV ε₁ often grazes zero, so the plasmon can be many eV wide, and another zero could have counted. Its energy hasn't been tested against measurement."], "structure": {"cell": {"a": 4.355, "b": 6.825, "c": 7.47}, "sites": [["Lu", "4e", 0, 0.25, 0.027], ["Zn", "8h", 0, 0.0391, 0.6659]], "relaxed_in": "r²SCAN", "starting_structure": "a calculated one from the Materials Project"}, "values": {"unscreened_plasma_energy_of_free_electrons_eV": 4.79, "least_unscreened_plasma_energy_over_polarisations_eV": 4.28, "polarisation_of_plasmon_and_onset": "along a", "lowest_plasmon_eV": 14.19, "interband_onset_eV": null, "reflectance_percent": {"450 nm": 43, "550 nm": 57, "633 nm": 63, "650 nm": 66}, "permittivity_at_633_nm": {"ε1": -9.2, "ε2": 12}, "interband_ε2": {"0.5 eV": 51, "0.75 eV": 68, "1 eV": 48, "1.25 eV": 26, "1.5 eV": 18, "2 eV": 12, "3 eV": 8.0, "5 eV": 9.5}, "plasmonic_quality_−ε1/ε2_at_633_nm": 0.75, "colour_CIELAB": {"L*": 80, "a*": 1, "b*": 13, "C*": 13}, "sunlight_absorbed_by_an_opaque_piece_percent": 35, "daylight_through_a_10_nm_film_percent": 38, "width_of_hyperbolic_range_eV": 0.0, "absorption_of_a_small_sphere_in_water_um2_per_um3": {"400 to 700 nm": 26, "700 to 1350 nm": 4.6}, "mean_interband_ε2_from_800_to_2500_nm": 43}, "ground_state": {"method": "r²SCAN", "program": "dft", "energy_above_hull_meV_per_atom": 0, "magnetic_order": "none"}, "notes_on_the_results": {"notes": ["The free electrons' plasma energy is 4.79 eV (5.4 along a, 4.6 along b and 4.3 along c). The plasmon is given for light polarised along a, where the crystal conducts best. That polarisation's ε₁ first rises through zero at 2.57 eV, but with an ε₂ of 7.1 that is too damped to count as a plasmon. The lowest zero that is sharp, or has little loss, is the plasmon at 14.19 eV.", "Up to 8 eV, the mean ε₂ of the transitions between bands has local peaks of 71 at 0.8 eV and 11 at 4.8 eV. For light polarised along a, the ε₂ of the transitions between bands is already over 1 at 0.3 eV, the lowest energy that is looked at, so no onset is given. A clear window, in which it stays under 1 just above the plasmon, is looked for only where the plasmon lies under 5 eV.", "At 633 nm, by axis, ε is −4.6 + 7.0i along a, −13 + 17i along b and −9.7 + 13i along c. Depending on the polarisation, it reflects 55% along a, 69% along b and 66% along c, a contrast of 15 points by the unrounded values.", "The absorption of a small sphere of it in water has no strong, clear peak between 0.5 and 5 eV, but rises to 55 μm² per μm³ by 5 eV. The sphere's plasmon needs ε₁ near −3.5 and a small ε₂.", "From 2.58 eV to 4.44 eV, ε₁ is negative for one polarisation and positive for another, and that is the widest of several such stretches. But to count as hyperbolic it has to be larger in size than ε₂ in both, and no such range is 0.05 eV wide. Within that stretch it comes nearest at 3.14 eV, where ε is 2.8 + 7.5i along a, −2.8 + 7.3i along b and −1.7 + 8.4i along c."]}, "run_times": {"this_property": ["r²SCAN single point with independent-particle optics (6 atoms, 576 k-points, 43 empty bands): 15 min on 4 vCPUs (AMD EPYC)."]}}